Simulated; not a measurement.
{"formula": "Zr2Se2S", "space_group": "C2/m", "property": "band gap", "method": {"name": "HSE06, without phonons or spin–orbit coupling", "program": "dft", "known_error": "In our tests HSE06 closed several narrow gaps, of up to 0.3 eV, and an optical one of 0.75 eV. A zero can also be false where the real crystal has a lower symmetry."}, "notes": ["The calculation keeps the crystal's symmetry, so it could miss a gap that needs orbitals or charges to order, or atoms to pair."], "structure": {"cell": {"a": 6.399, "b": 11.223, "c": 6.474, "beta": 106.84}, "sites": [["Zr", "2a", 0, 0, 0], ["Zr", "2d", 0, 0.5, 0.5], ["Zr", "4g", 0, 0.3311, 0], ["Se", "8j", 0.2399, 0.1698, 0.2706], ["S", "4i", 0.2629, 0, 0.7654]], "relaxed_in": "r²SCAN", "starting_structure": "a calculated one, made by putting other elements into a structure from the Materials Project or the Crystallography Open Database and relaxing it with the learned potential PET-OMat"}, "values": {"band_gap_eV": 0.0}, "ground_state": {"method": "r²SCAN", "program": "dft", "energy_above_hull_meV_per_atom": 20, "band_gap_eV": 0.0, "magnetic_order": "none"}, "run_times": {"this_property": ["HSE06 single point with band energies (10 atoms, 80 k-points, bands at 9 k-points): 28 s on 16 vCPUs (AMD EPYC)."]}}